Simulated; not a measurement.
{"formula": "La3Ga3Si2", "space_group": "Cmcm", "property": "optical response and colour of a metal", "method": {"name": "r²SCAN", "program": "dft", "known_error": "In our tests on 21 metals, its reflectance near 633 nm missed the measured one by 4 percentage points in the median, but by 19 to 28 in copper, TiN and AuAl₂, and in an earlier test by 38 in VN."}, "notes": ["The spectrum is that of independent particles, without local fields or spin–orbit coupling. The free electrons' damping isn't calculated, but taken as 0.1 eV. The transitions between bands are smeared by 0.1 eV, and their lifetimes, which would smooth peaks and dips, are left out.", "A reflectance is a flat surface's at normal incidence, and the colour is that of its mirror reflection in daylight. They and ε are means over polarisations. The film is free-standing and has that mean ε, and the sunlight is AM1.5G. The sphere is far smaller than the wavelength, and a value for a range is a mean over photon energy. The dip is the lowest clear local minimum from 390 to 750 nm, and its place is only rough.", "r²SCAN misplaces the f levels of La, so the transitions from or to them are unreliable.", "The lowest plasmon is taken as the first energy at which ε₁ rises through zero with an ε₂ under 2, or under 5 if that zero is sharp. The strongest peak of energy loss can lie far higher. Over 8 eV ε₁ often grazes zero, so the plasmon can be many eV wide, and another zero could have counted. Its energy hasn't been tested against measurement."], "structure": {"cell": {"a": 4.144, "b": 11.617, "c": 16.08}, "sites": [["La", "4c", 0, 0.0466, 0.25], ["La", "8f", 0, 0.3448, 0.089], ["Ga", "4c", 0, 0.7755, 0.25], ["Ga", "8f", 0, 0.0647, 0.0586], ["Si", "8f", 0, 0.3612, 0.6199]], "relaxed_in": "r²SCAN", "starting_structure": "a calculated one from the Alexandria database"}, "values": {"unscreened_plasma_energy_of_free_electrons_eV": 2.5, "least_unscreened_plasma_energy_over_polarisations_eV": 2.39, "polarisation_of_plasmon_and_onset": "along a", "lowest_plasmon_eV": 13.24, "interband_onset_eV": null, "reflectance_percent": {"450 nm": 47, "550 nm": 45, "633 nm": 50, "650 nm": 50}, "permittivity_at_633_nm": {"ε1": 2.7, "ε2": 19}, "dip_in_reflectance": {"wavelength_nm": 530, "reflectance_percent": 44}, "interband_ε2": {"0.5 eV": 52, "0.75 eV": 40, "1 eV": 27, "1.25 eV": 24, "1.5 eV": 17, "2 eV": 18, "3 eV": 15, "5 eV": 8.6}, "colour_CIELAB": {"L*": 74, "a*": 4, "b*": 0, "C*": 4}, "sunlight_absorbed_by_an_opaque_piece_percent": 48, "daylight_through_a_10_nm_film_percent": 29, "width_of_hyperbolic_range_eV": 0.0, "absorption_of_a_small_sphere_in_water_um2_per_um3": {"400 to 700 nm": 14, "700 to 1350 nm": 6.3}, "mean_interband_ε2_from_800_to_2500_nm": 31}, "ground_state": {"method": "r²SCAN", "program": "dft", "energy_above_hull_meV_per_atom": 62, "magnetic_order": "none"}, "notes_on_the_results": {"notes": ["The free electrons' plasma energy is 2.50 eV (2.7 along a, 2.5 along b and 2.4 along c). The plasmon is given for light polarised along a, where the crystal conducts best. That polarisation's ε₁ first rises through zero at 1.21 eV, but with an ε₂ of 19 that is too damped to count as a plasmon. The lowest zero that is sharp, or has little loss, is the plasmon at 13.24 eV.", "For light polarised along a, the ε₂ of the transitions between bands is already over 1 at 0.3 eV, the lowest energy that is looked at, so no onset is given. A clear window, in which it stays under 1 just above the plasmon, is looked for only where the plasmon lies under 5 eV.", "At 633 nm, depending on the polarisation, it reflects 53% along a, 45% along b and 52% along c, a contrast of 8 points.", "The absorption of a small sphere of it in water has no strong, clear peak between 0.5 and 5 eV, but rises to 62 μm² per μm³ by 5 eV. The sphere's plasmon needs ε₁ near −3.5 and a small ε₂.", "From 3.15 eV to 3.95 eV, ε₁ is negative for one polarisation and positive for another, and that is the widest of several such stretches. But to count as hyperbolic it has to be larger in size than ε₂ in both, and no such range is 0.05 eV wide. Within that stretch it comes nearest at 3.53 eV, where ε is −2.6 + 15i along a, 2.2 + 13i along b and 0.26 + 13i along c."]}, "run_times": {"this_property": ["r²SCAN single point with independent-particle optics (16 atoms, 225 k-points, 262 bands, k·p interpolation between the k-points): 85 s on 16 vCPUs (AMD EPYC)."]}}